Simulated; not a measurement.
{"formula": "NaCu4O(PO4)2Cl", "space_group": "P2_1/c", "property": "refractive index and optical absorption", "method": {"name": "r²SCAN by independent particles, moved to HSE06's gap, without excitons, local fields, phonons or spin–orbit coupling", "program": "dft", "known_error": "We have no test on magnets, and in our tests on 54 other crystals with direct gaps over 1.2 eV, it missed the refractive index measured below the gap by 3% on average."}, "notes": ["The onsets share the error of HSE06's gap. In our tests on nine magnetic oxides of copper, HSE06's gap was always wider than the measured one, by 1.4 eV on average.", "Coordinates of k are in the reciprocal axes of the conventional cell.", "The remaining notes are on the crystal's structure and ground state.", "r²SCAN can choose the wrong magnetic order, or give one to a crystal that really has none."], "caution": "Some of these results are doubtful; see the notes after them.", "structure": {"cell": {"a": 8.286, "b": 6.393, "c": 16.785, "beta": 109.59}, "sites": [["Na", "4e", 0.3448, 0.003, 0.326], ["Cu", "2a", 0, 0, 0], ["Cu", "2c", 0, 0, 0.5], ["Cu", "4e", 0.1015, 0.2401, 0.6647], ["Cu", "4e", 0.3053, 0.0018, 0.8494], ["Cu", "4e", 0.3264, 0.2479, 0.0554], ["P", "4e", 0.0387, 0.7478, 0.1936], ["P", "4e", 0.3761, 0.7346, 0.5156], ["O", "4e", 0.0228, 0.5569, 0.1362], ["O", "4e", 0.0708, 0.5548, 0.6507], ["O", "4e", 0.092, 0.2476, 0.549], ["O", "4e", 0.1355, 0.2239, 0.7873], ["O", "4e", 0.1751, 0.7177, 0.2812], ["O", "4e", 0.2541, 0.5473, 0.5079], ["O", "4e", 0.2845, 0.5595, 0.0168], ["O", "4e", 0.4316, 0.7225, 0.434], ["O", "4e", 0.4593, 0.2177, 0.9079], ["Cl", "4e", 0.4202, 0.2397, 0.7077]], "relaxed_in": "r²SCAN", "starting_structure": "a calculated one from the Materials Project"}, "values": {"refractive_index_at_long_wavelengths": 1.83, "electronic_permittivity": 3.33, "refractive_index_at_589_nm": 1.88, "refractive_index_at_589_nm_by_polarisation": {"at 33° from c": 1.85, "at 52° from a": 1.89, "along b": 1.9}, "birefringence_at_long_wavelengths": 0.046, "birefringence_at_589_nm": 0.056, "abbe_number": 18, "onset_of_direct_absorption_at_1_per_μm_eV": 3.56, "onset_above_band_gap_eV": 0.13, "onset_of_direct_absorption_at_10_per_μm_eV": 3.76, "direct_absorption_at_589_nm_per_μm": 0, "efficiency_of_an_ideal_solar_cell_0.5_μm_thick_by_direct_absorption_percent": 1.2}, "ground_state": {"method": "r²SCAN", "program": "dft", "energy_above_hull_meV_per_atom": 0, "magnetic_order": "antiferromagnetic"}, "notes_on_the_results": {"notes": ["Every transition is moved up by 2.45 eV, which makes the least direct gap 3.44 eV, as in HSE06. That is also its band gap. The calculated cell is nearly 2 copies of a smaller one, whose bands it folds together, so the least direct gap here may be an indirect gap of that smaller cell.", "The transition across r²SCAN's least direct gap, at the zone-boundary point k = (0.5, 0.5, 0) in this cell's folded zone, is forbidden or nearly so: its Kane energy 2|p|²/m is under 0.01 eV. No transition at that point up to 3.0 eV higher has a mean Kane energy of 1 eV.", "Some polarisation reaches 1 per μm at 3.47 eV, and at 3.61 eV all of them do, a spread of 0.14 eV. The first polarisation lies nearly perpendicular to the bc plane and the last along b, 90° apart.", "Up to 10 eV, the mean ε₂, smoothed by 0.1 eV, has peaks of 2.4 at 4.4 eV and 0.95 at 8.3 eV.", "The shift exceeds the gap that it corrects, so the strength of the absorption near the edge is uncertain. Where that absorption is strong, the index is uncertain too, even at long wavelengths. In a magnet one shift for all transitions is crude, and those within an ion's own shell, which colour many such crystals, are missing. Its magnetic order, with its orbitals, has less symmetry than the given structure, and so adds to any difference between polarisations. Domains, or warmth, would average that part out.", "The remaining notes are on the crystal's structure and ground state.", "In its magnetic order, a distortion shifts atoms by up to 0.03 Å, which is averaged out in the structure that is given.", "Without a U, the gap in r²SCAN of a compound with moments on an open d shell can be several times too narrow."]}, "run_times": {"this_property": ["HSE06 single point with band energies (68 atoms, 6 k-points, bands at 1 k-point, spin-polarised): 2.2 min on 32 vCPUs (Intel Xeon).", "r²SCAN single point with independent-particle optics (68 atoms, 48 k-points, 24-point k-mesh for the optics, 498 bands, k·p interpolation between the k-points, spin-polarised): 20 min on 16 vCPUs (Intel Xeon).", "r²SCAN single point with independent-particle optics (68 atoms, 48 k-points, 1 k-point for the optics, 84 empty bands, spin-polarised): 22 min on 16 vCPUs (Intel Xeon).", "Together these used 12 vCPU-hours."]}}